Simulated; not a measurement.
{"formula": "Nb5Rh6Pd", "space_group": "Immm", "property": "electric field gradients and quadrupole couplings", "method": {"name": "r²SCAN", "program": "our DFT code", "known_error": "In our tests on 74 crystals, 83 quadrupole couplings of various elements lay typically 10% from the measured ones, and within 25% four times in five, though small ones can be far off."}, "notes": ["The gradients are for atoms at rest. Vzz is the tensor's principal value of largest size. A coupling is the size of eQVzz/h, for the isotope's tabulated quadrupole moment Q (Stone, IAEA, INDC(NDS)-0833, 2021). A site's number counts its element's sites in the structure's order.", "The gradient at Pd is what is left of large parts that cancel. In our repeats of gradients over 0.3 × 10²¹ V/m² that passed our other checks, our DFT code's and VASP's sizes differed by over a quarter at 3 of 36 sites of Pd and 12 of 55 of Pt."], "caution": "Some of these results are doubtful; see the notes after them.", "structure": {"cell": {"a": 4.014, "b": 7.64, "c": 12.022}, "sites": [["Nb", "2a", 0, 0, 0], ["Nb", "4i", 0, 0, 0.3353], ["Nb", "4j", 0.5, 0, 0.1578], ["Rh", "4h", 0, 0.2463, 0.5], ["Rh", "8l", 0, 0.2535, 0.1674], ["Pd", "2d", 0.5, 0, 0.5]], "relaxed_in": "r²SCAN", "starting_structure": "a calculated one from the Alexandria database"}, "values": {"sites": {"Nb1": {"Vzz_1e21_V_per_m2": 4.15, "asymmetry": 0.6, "Vzz_axis": "along c", "isotope": "93Nb", "quadrupole_coupling_size_MHz": 32.1, "highest_NQR_line_MHz": 5.2}, "Nb2": {"Vzz_1e21_V_per_m2": -1.16, "asymmetry": 0.13, "Vzz_axis": "along b", "isotope": "93Nb", "quadrupole_coupling_size_MHz": 8.98, "highest_NQR_line_MHz": 1.49}, "Nb3": {"Vzz_1e21_V_per_m2": -2.19, "asymmetry": 0.38, "Vzz_axis": "along b", "isotope": "93Nb", "quadrupole_coupling_size_MHz": 16.9, "highest_NQR_line_MHz": 2.79}, "Rh1": {"Vzz_1e21_V_per_m2": -5.71, "asymmetry": 0.64}, "Rh2": {"Vzz_1e21_V_per_m2": 3.39, "asymmetry": 0.52}, "Pd": {"Vzz_1e21_V_per_m2": -4.81, "asymmetry": 0.23, "isotope": "105Pd", "quadrupole_coupling_size_MHz": 76.7, "highest_NQR_line_MHz": 22.8}}}, "ground_state": {"method": "r²SCAN", "program": "our DFT code", "energy_above_hull_meV_per_atom": 39, "magnetic_order": "none"}, "notes_on_the_results": {"notes": ["At Nb2, a coarser mesh of k-points changes the gradient by 10%.", "By Löwdin's projections, Nb1's d orbitals hold 4.31 electrons, and dxy + dx²−y² − (dxz + dyz)/2 − dz² is −0.07, with z along the axis of Vzz; Nb2's d orbitals hold 4.16 electrons, and dxy + dx²−y² − (dxz + dyz)/2 − dz² is −0.02, with z along the axis of Vzz; Nb3's d orbitals hold 4.18 electrons, and dxy + dx²−y² − (dxz + dyz)/2 − dz² is +0.29, with z along the axis of Vzz. These counts move charge from anions to cations, so they compare only between sites with like neighbours, and to about 0.03 electron. A positive imbalance makes Vzz more positive, but uneven p orbitals, which aren't counted, often outweigh it.", "At Rh1, Rh2 and Pd, a coarser mesh of k-points may change the gradient by up to a quarter, or by 0.04 × 10²¹ V/m² where it is small."]}, "run_times": {"this_property": ["Our DFT code, r²SCAN single point with electric field gradients, 2 runs (12 atoms): 10 s (540 k-points) and 19 s (1,080 k-points) on 16 vCPUs.", "Our DFT code, r²SCAN single point (12 atoms, 540 k-points): 22 s on 16 vCPUs (Intel Xeon).", "Together these used 14 vCPU-minutes."]}}